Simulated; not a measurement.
{"formula": "Ru5CuSi4", "space_group": "P4/mmm", "property": "relaxed structure and formation energy", "method": {"name": "r²SCAN", "program": "dft", "known_error": "On alloys and other crystals with few anions or none in our tests, it missed measured formation enthalpies by 0.05 eV per atom and volumes by 1.5% on average. Its competing phases and elements may have used any of our builds. Put on one zero, their energies agreed within 0.13 meV per atom in nine of ten, but about one magnetic run in fifty ended in another state."}, "notes": ["A learned potential took the relaxation's first steps, and DFT finished it. No distortion of lower symmetry was looked for, except any that an order of spins or orbitals brings, so the crystal may be unstable against one.", "The hull is built from a list of measured and predicted phases of these elements, in the same method. Most of those were relaxed by a learned potential and then loosely by DFT, which in a few left the potential's cell as it was.", "In our tests the cohesive energies of 22 transition metals missed by 0.4 eV per atom on average, and a compound carries its elements' errors in proportion.", "The states at the Fermi level are averaged over about 0.1 eV.", "A label such as Ru1 counts that element's sites, in the structure's order.", "The formation energy is relative to hcp Ru, fcc Cu and diamond Si.", "Our list of phases has no other structure of this formula, so none was compared."], "structure": {"cell": {"a": 2.906, "c": 14.733}, "sites": [["Ru", "1a", 0, 0, 0], ["Ru", "2g", 0, 0, 0.1957], ["Ru", "2g", 0, 0, 0.3896], ["Cu", "1d", 0.5, 0.5, 0.5], ["Si", "2h", 0.5, 0.5, 0.1003], ["Si", "2h", 0.5, 0.5, 0.3021]], "relaxed_in": "r²SCAN", "before_relaxation": {"source": "a calculated one from the Alexandria database", "space_group": "P4/mmm", "cell": {"a": 2.934, "c": 14.868}, "sites": [["Ru", "1a", 0, 0, 0], ["Ru", "2g", 0, 0, 0.1957], ["Ru", "2g", 0, 0, 0.3894], ["Cu", "1d", 0.5, 0.5, 0.5], ["Si", "2h", 0.5, 0.5, 0.1], ["Si", "2h", 0.5, 0.5, 0.301]]}}, "values": {"formation_energy_eV_per_atom": -0.485, "energy_above_hull_meV_per_atom": 43, "cohesive_energy_eV_per_atom": 5.89, "band_gap_eV": 0.0, "states_at_fermi_level_per_eV_per_atom": 0.58, "unenhanced_sommerfeld_coefficient_mJ_per_K2_per_mol_of_atoms": 1.37, "density_g_per_cm3": 9.09, "volume_Å3_per_atom": 12.44, "magnetic_order": "none", "dimensions_of_bonding": 3, "is_polar": false, "nearest_neighbours_Å": {"Ru–Si": 2.43, "Ru–Cu": 2.62}, "neighbours": {"Ru1": "8 Si at 2.53 Å and 6 Ru (2 at 2.88 and 4 at 2.91 Å)", "Ru2": "8 Si (4 at 2.49 and 4 at 2.58 Å) and 6 Ru (1 at 2.86, 1 at 2.88 and 4 at 2.91 Å)", "Ru3": "4 Si at 2.43 Å, 4 Cu at 2.62 Å and 5 Ru (1 at 2.86 and 4 at 2.91 Å)", "Cu": "8 Ru at 2.62 Å, 4 Cu at 2.91 Å and 2 Si at 2.92 Å", "Si1": "8 Ru (4 at 2.49 and 4 at 2.53 Å) and 6 Si (4 at 2.91, 1 at 2.95 and 1 at 2.97 Å)", "Si2": "8 Ru (4 at 2.43 and 4 at 2.58 Å), 5 Si (4 at 2.91 and 1 at 2.97 Å) and 1 Cu at 2.92 Å"}, "lowest_mixture_of_other_formulas": [{"formula": "RuSi", "space_group": "P2_13", "share_of_atoms": 0.8, "formation_energy_eV_per_atom": -0.66, "structure_is_from": "the Materials Project"}, {"formula": "Cu", "share_of_atoms": 0.1}, {"formula": "Ru", "share_of_atoms": 0.1}], "energy_above_that_mixture_meV_per_atom": 43}, "notes_on_the_results": {"notes": ["No lower state came from starting with parallel or opposed spins."]}, "run_times": {"relaxation_and_ground_state": ["The learned potential PET-MAD, first guess at the structure, which DFT may not use (10 atoms): 10 s on 4 vCPUs (AMD EPYC).", "r²SCAN single point, 10 runs: from 12 s (10 atoms, 288 k-points, light settings) to 41 s (20 atoms, 144 k-points, spin-polarised, light settings) on 4 vCPUs (AMD EPYC), summing to 4.0 min.", "r²SCAN single point (20 atoms, 144 k-points, spin-polarised, light settings): 16 s on 16 vCPUs (AMD EPYC).", "r²SCAN relaxation (10 atoms, 324 k-points, 5 steps): 18 s on 4 vCPUs (AMD EPYC).", "r²SCAN single point with band energies (10 atoms, 392 k-points, bands at 175 k-points): 11 s on 16 vCPUs (AMD EPYC).", "Together these used 25 vCPU-minutes."]}}